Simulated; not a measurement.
{"formula": "LiThPdGe2", "space_group": "I-4m2", "property": "relaxed structure and formation energy", "method": {"name": "r²SCAN", "program": "our DFT code", "known_error": "On alloys and other crystals with few anions or none in our tests, it missed measured formation enthalpies by 0.05 eV per atom and volumes by 1.5% on average. Its competing phases and elements may have used any of our builds. Put on one zero, their energies agreed within 0.13 meV per atom in nine of ten, but about one magnetic run in fifty ended in another state."}, "notes": ["A learned potential took the relaxation's first steps, and DFT finished it. No distortion of lower symmetry was looked for, except any that an order of spins or orbitals brings, so the crystal may be unstable against one.", "The values with spin–orbit coupling rest on a further run, with no atom moved. All the others leave it out. In our tests on ThN and ThTe, the coupling raised the formation energy by 0.01 eV per atom in our DFT code, but by 0.06 and 0.03 in VASP.", "The hull is built from a list of measured and predicted phases of these elements, in the same method. Most of those were relaxed by a learned potential and then loosely by DFT, which in a few left the potential's cell as it was.", "In our tests the cohesive energies of 22 transition metals missed by 0.4 eV per atom on average, and a compound carries its elements' errors in proportion.", "In our tests the cohesive energies of Th to Cm missed by up to 1 eV per atom.", "The states at the Fermi level are averaged over about 0.1 eV.", "Our list of phases has no other structure of this formula, so none was compared.", "Thorium has no stable isotope, so this crystal is radioactive."], "structure": {"cell": {"a": 4.175, "c": 10.686}, "sites": [["Li", "2a", 0, 0, 0], ["Th", "2c", 0, 0.5, 0.25], ["Pd", "2b", 0, 0, 0.5], ["Ge", "4f", 0, 0.5, 0.6336]], "relaxed_in": "r²SCAN", "before_relaxation": {"source": "a calculated one from the Alexandria database", "space_group": "I-4m2", "cell": {"a": 4.184, "c": 10.775}, "sites": [["Li", "2a", 0, 0, 0], ["Th", "2c", 0, 0.5, 0.25], ["Pd", "2b", 0, 0, 0.5], ["Ge", "4f", 0, 0.5, 0.6337]]}}, "values": {"formation_energy_eV_per_atom": -0.808, "energy_above_hull_meV_per_atom": 0, "cohesive_energy_eV_per_atom": 4.68, "band_gap_eV": 0.0, "states_at_fermi_level_per_eV_per_atom": 0.25, "unenhanced_sommerfeld_coefficient_mJ_per_K2_per_mol_of_atoms": 0.59, "density_g_per_cm3": 8.75, "volume_Å3_per_atom": 18.63, "magnetic_order": "none", "formation_energy_with_spin_orbit_eV_per_atom": -0.808, "band_gap_with_spin_orbit_eV": 0.0, "states_at_fermi_level_with_spin_orbit_per_eV_per_atom": 0.25, "dimensions_of_bonding": 3, "is_polar": false, "nearest_neighbours_Å": {"Ge–Ge": 2.49, "Li–Ge": 2.53, "Pd–Ge": 2.53, "Th–Ge": 3.2}, "neighbours": {"Li": "4 Ge at 2.53 Å, 4 Pd at 2.95 Å and 4 Th at 3.39 Å", "Th": "8 Ge at 3.20 Å, 4 Li at 3.39 Å and 4 Pd at 3.39 Å", "Pd": "4 Ge at 2.53 Å, 4 Li at 2.95 Å and 4 Th at 3.39 Å", "Ge": "1 Ge at 2.49 Å, 2 Li at 2.53 Å, 2 Pd at 2.53 Å and 4 Th at 3.20 Å"}, "lowest_mixture_of_other_formulas": [{"formula": "Th3Pd2Ge4", "space_group": "C2/m", "share_of_atoms": 0.6, "formation_energy_eV_per_atom": -0.917, "structure_is_from": "Alexandria"}, {"formula": "Li3Pd2Ge2", "space_group": "R-3m", "share_of_atoms": 0.233, "formation_energy_eV_per_atom": -0.568, "structure_is_from": "Alexandria"}, {"formula": "Li9Ge4", "space_group": "C2/m", "share_of_atoms": 0.087, "formation_energy_eV_per_atom": -0.388, "structure_is_by_analogy": true}, {"formula": "LiGe", "space_group": "I4_1/a", "share_of_atoms": 0.08, "formation_energy_eV_per_atom": -0.302, "structure_is_from": "the Materials Project"}], "energy_above_that_mixture_meV_per_atom": -67}, "notes_on_the_results": {"notes": ["The formation energy is relative to bcc Li, fcc Th, fcc Pd (ferromagnetic in r²SCAN, unlike the real metal; the moments lower that metal by about 10 meV per Pd atom) and diamond Ge.", "The relaxed crystal is itself among the listed phases, one from Alexandria.", "No lower state came from starting with parallel spins."]}, "run_times": {"relaxation_and_ground_state": ["The learned potential PET-MAD, first guess at the structure, which DFT may not use (5 atoms): 19 s on 4 vCPUs (Intel Xeon).", "Our DFT code, r²SCAN single point, 5 runs (5 atoms): from 10 s (400 k-points, light settings) to 22 s (972 k-points) on 4 vCPUs (Intel Xeon), summing to 76 s.", "Our DFT code, r²SCAN relaxation (5 atoms, 400 k-points, 5 steps): 18 s on 4 vCPUs (Intel Xeon).", "Our DFT code, r²SCAN single point with band energies (5 atoms, 512 k-points, bands at 210 k-points): 22 s on 4 vCPUs (Intel Xeon).", "Our DFT code, r²SCAN single point with density of states (5 atoms, 243 k-points, 1,944-point k-mesh for the density of states): 17 s on 4 vCPUs (Intel Xeon).", "Our DFT code, r²SCAN+SOC single point with density of states (5 atoms, 243 k-points, 1,944-point k-mesh for the density of states): 21 s on 16 vCPUs (Intel Xeon).", "Together these used 16 vCPU-minutes."]}}